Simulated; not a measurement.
{"film": "RuSi", "face": "CsCl-type RuSi(110)", "precursor": "RuH2(PF3)4", "co_reactants": ["SiH4", "H2"], "about": "A calculated cycle of thermal atomic layer deposition (ALD), in growth on one face of the film itself, so it says nothing of nucleation on another material. Its values are calculated, and use a measurement only where they say so. The precursor and the process may never have been tried, and volatility wasn't calculated. * marks an adsorbed species, (g) a gas and (s) a solid. Formulas show which atoms are joined, and no multiple bonds.", "caveat": "In rev-vdW-DF2's tests of this slab with Cl, CO and an adatom, a finer k-mesh than the energies' moved an energy of adsorption by up to 0.03 eV (1.5%), a wider cell (where the site was the same) by 0.02 eV (1.1%), and more held layers by 0.04 eV (2.2%), where the percentages are of those energies' mean size. The film is taken to be this form of the crystal, though it may grow in another, or be amorphous.", "series": ["Thermal ALD on CsCl-type RuSi(110) with SiH4 and then H2, in which the metal's precursor changes", "Thermal ALD on CsCl-type RuSi(110) from RuH2(PF3)4, in which the co-reactant changes", "Thermal ALD from RuH2(PF3)4 and SiH4 and then H2, in which the film or its face changes"], "conditions": "RuH2(PF3)4 at 10 Pa for 2 s, then SiH4 at 100 Pa for 10 s, then H2 at 100 Pa for 10 s, each followed by 5 s in vacuum.", "method": {"slab": "The slab was cut from the crystal at rev-vdW-DF2's lattice (a = 2.931 Å), and is 6.3 Å thick, with its lowest 50% of atoms held and Ru and Si outermost. In rev-vdW-DF2 it had the lowest surface energy of 8 endings of 5 low-index faces that aren't polar, each in its smallest cell, at chemical potentials midway between those of the film's equilibria with its two neighbouring solids.", "dft": "Plane-wave PAW DFT in our DFT code. Each adsorbed fragment and each step was calculated alone on a slab about 11 to 14 Å wide. Learned potentials proposed poses and paths, and rev-vdW-DF2 gave the structures and the adsorbates' harmonic vibrations. r²SCAN+rVV10, optB88-vdW and RPBE are single points on those. optB88-vdW is close kin to rev-vdW-DF2, so their agreement shows little. RPBE has no dispersion, and can leave a molecule unbound on those structures, which acts as a false barrier to its landing, so its kinetics means little for bulky precursors.", "network": "The steps were listed by rule: the loss of each ligand, the scissions of small fragments, chosen transfers of H and of ligands, and the ways to volatile products. A step outside that list may be faster. A metal complex or silane that any of our cycles doses is taken only in the pose in which it lands, even where a step makes it on the face. Some have a form that is lower by 0.2 to about 2 eV, so such a step can be far too slow.", "rates": "Harmonic transition-state theory, on the adsorbates' own modes less a saddle's lowest, with those under 50 cm⁻¹ raised to that, and ideal gases with their full entropy. There's no tunnelling, and equivalent paths count once. Diffusion and a molecule's landing in its adsorbed state are assumed to have no barrier. An atom joins or leaves a solid, with no barrier, as a bare adatom. On a flat face a lone one usually lies well above the solid, so the last ligand may leave more easily at a real step or island. A metal atom can also do so with one of the face's O, as at a kink, and in a further run with one halogen. Either can give etching, which may or may not be real. Where DFT's layers of a compound film's own elements, or of Al or Zn, gather into islands, atoms also pass straight between those and the solids, which can speed etching as well as growth, though a step's values are a lone adatom's. Other atoms first have to leave theirs.", "simulation": "Our own mean-field rate equations, with 15 sites a nm² and nothing fitted to measurements, ran from the clean face for up to 100 cycles. Residues can go on building up for thousands, so even a growth that isn't marked as still changing may later fall, or stop. By-products never return, one with a metal, Si or B but no C or H leaves no faster than its vapour pressure in that functional allows (where it isn't also a reactant, and the calculated solids and 100 Pa of O2 can make it up; RPBE's is often many powers of ten above the others', and can give false etching), and the face keeps its structure. In a cycle, residues stay on top and block the face, and a solid that their chemical potentials favour is only noted. The precursor was also run by itself, on the steps that all its cycles on this face share, and once more with its metal's carbides, nitrides, oxides and phosphides free to grow and one atomic layer of the film within reach. Any carbon of its own can also become graphite, with no barrier, in a third such run, and in no other. In those three its own O, and its N except on a nitride, are crowded as its other fragments are. No other solid has a surface of its own, so the model can miss the growth of an oxide that ends a real window. The cycles ended sooner only where they repeated exactly, or were very slow to integrate. Any others are marked as still changing if their deposit varied by over 5% plus 0.005 atoms a nm² in the last 30, unless they swing. A swing's mean can depend on the time steps. The metal and each calculated compound of the film's two elements can grow, with no barrier to nucleation or to mixing, though a bare metal atom reaches a compound only through its pure solid, and one atomic layer of the earlier film can react in each cycle, or in the whole of a reactant's run by itself. Many windows rest on that depth. Si or B that nothing takes up stays adsorbed, so its dose limits itself by assumption. Bare foreign adatoms that are under 1e-20 a site name no solid, unless the face also holds islands of them, or bare carbon chains.", "crowding": "A fragment's binding weakens as in DFT's layers of it, or of one with the same two or more atoms other than H, and steeply beyond the densest, which a small cell can make too sharp for a large ligand. Any other, and NH3, is raised by the layer's spreading pressure times its van der Waals footprint, and if it's volatile by at most its binding. Any attraction in DFT's layers is left out, unless single atoms gather into islands. A gas with a calculated vapour pressure counts as volatile above 1e-4 Pa, a sharp switch that can itself start or stop the growth. Only this cycle's own layers lend their curves, so another cycle on this face may crowd the same fragment differently. A molecule that may lie on top of the layer takes almost no room, so one that evaporates slowly can pile up past a layer. A metal complex's saddle is raised as its reactants are, and any other by the mean of its two sides. There are no hydrogen bonds between unlike species, so NH3 and H2O are hindered too much. In 5678 of our rev-vdW-DF2 calculations of a fragment or a saddle in a layer of another, made after this rule was chosen, the mean rise was 0.52 eV, and 0.80 eV by this rule, whose mean error was 0.50 eV (77% of the rises' mean size). 40% of those layers were of O, CO, Cl or F, and 75% on pure metals. A full layer can jam, since a step's products need their whole size in it, which can give a false lack of growth. Growth can be very sensitive to those sizes: making one residue 7% smaller cut one cycle's a hundredfold, and giving fragments that differ only in H their own sizes, in place of one, moved some onsets by over 200 K, in several functionals alike. The model also assumes that H crowds only H, that bare metal atoms crowd only each other, that a co-reactant's own O, N, halogen, Si, B, Al or Zn species crowd only each other (but for O beside a halide or oxide precursor), and that all the rest crowd each other. In DFT's layers those groups do crowd each other. The assumption stands in for a real layer's defects and for reactions on top of it, so the groups' amounts can add up to more than a real face holds. One further run has a single group."}, "checks_against_measurements": ["This model missed our pass mark against published processes (70% of each outcome right, and temperatures within 50 K, better than guessing their median and 75% in order). So did an earlier version, whose cases guided its changes. It ran at its own doses, on flat faces, and is fitted to no case, but wasn't built blind to any. Growth counted, self-limited or not, at any temperature that the paper tried, unless one foreign solid stayed favoured. The figures are rev-vdW-DF2's. Its new cases are too few for a pass. Of 6 processes that grew the metal, it grew it in 3, but all of those are just old cases with one more dose. In 6 that grew an oxide or a nitride, it grew no metal, but nothing else either. For 7 precursors, its temperatures of decomposition were a mean 219 K from the published ones (42% of the absolute temperature; +162 K with its sign), or 120 K (23%; +40 K) if their carbon can become graphite, against 85 K for guessing their median. Many of the published ones are only upper bounds, and one is disputed. On the old cases, which are no test of the changes, it grew the metal in 19 of the 24 that did (RPBE in 4, and rev-vdW-DF2 in 2 if every adsorbate crowds every other), and wrongly in 3 of the 11 that didn't. It was off by 78 K (16%; +58 K) in 18 lowest reported temperatures of growth, against 47 K for guessing, and by 267 K (50%; +255 K) in 8 of decomposition, or 126 K (24%; +37 K) with graphite, against 86 K. Temperatures outside 50 to 650 °C count as those ends, and without graphite 9 of the 15 precursors didn't decompose below 650 °C. Most of the processes that grew the metal burn the ligands of Ru, Rh or Ir, and none confirms the model's growth from a chloride, or of a silicide or an aluminide.", "Against the tabulated enthalpies of 26 whole reactions of 12 precursors (halides, carbonyls and RuO₄), for each molecule of precursor, the mean absolute error was 1.57 eV (47% of the mean size) in rev-vdW-DF2, 1.59 (47%) in r²SCAN+rVV10, 1.94 (57%) in optB88-vdW and 1.76 (52%) in RPBE. Every one was too far uphill in every method, so the methods' spread doesn't show this error. VASP repeated three of them in all but RPBE, and was a further 0.05 to 0.36 eV uphill (2% to 13% of the error). In rev-vdW-DF2, 93 differences between them of over 0.3 eV (5.1 on average) were 15% off, and 95% had the right sign. So rev-vdW-DF2 missed our pass mark (0.5 eV and 15%). For 3 that burn two precursors' ligands, the mean absolute error was 5.53 eV (8.9% of the mean size) in rev-vdW-DF2, 4.46 (7.1%) in r²SCAN+rVV10, 5.67 (9.1%) in optB88-vdW and 4.88 (7.8%) in RPBE. So rev-vdW-DF2 missed our pass mark (the same).", "Against 15 barriers of small molecules on Ru, Rh, Ir and NiAl, derived from measurements (three are those of functionals that match molecular beams, one of them RPBE), the mean absolute error was 0.41 eV (46% of the mean size) in rev-vdW-DF2, 0.50 (55%) in r²SCAN+rVV10, 0.35 (39%) in optB88-vdW and 0.16 (18%) in RPBE. On average rev-vdW-DF2 put the 7 from the gas 0.56 eV (77%) too low, the 5 splittings on the surface 0.29 eV (31%) too low and the 3 recombinations 0.28 eV (22%) too high. In rev-vdW-DF2, 29 differences between them of over 0.2 eV (0.87 on average) were 58% off, and 86% had the right sign. So rev-vdW-DF2 missed our pass mark (0.2 eV and 25%, with differences under 50% off and 85% right in sign). RPBE met it. Trends between faces are barely tested. No measured case had a halogen, a precursor or a large ligand, or was on Mo or a silicide.", "Against 9 binding energies of H, O and small molecules on Ru, Rh and Ir, derived from measurements, the mean absolute error was 0.33 eV (29% of the mean size) in rev-vdW-DF2, 0.49 (43%) in r²SCAN+rVV10, 0.33 (29%) in optB88-vdW and 0.29 (25%) in RPBE. In rev-vdW-DF2, all of them were too strong. RPBE's error is mostly that of NH₃ and two alkanes, which it binds too weakly or not at all. In rev-vdW-DF2, 7 differences between them of over 0.2 eV (0.61 on average) were 25% off, and 100% had the right sign. So rev-vdW-DF2 missed our pass mark (0.2 eV and 25%, with differences under 50% off and 85% right in sign). Trends between faces are barely tested. No measured case had a halogen, a precursor or a large ligand, or was on Mo or a compound."], "this_network": {"fragments": 42, "steps": {"with a saddle": 47, "with no saddle on their lowest proposed path": 3, "with an estimated top": 4, "dropped, since a fragment of theirs falls apart by itself": 1}, "layers": 9}, "how_steps_are_given": "All are for the bare face, and count from reactants that lie apart, so crowding changes them. A rate is the constant times each reactant's coverage, and a landing's is for one site at its dose's pressure. The lists of fastest steps rank only scissions, chosen transfers and desorption, and not additions or most other reverse steps, which may be faster.", "cycle": {"simulation": "rev-vdW-DF2's at 300 °C", "outcome": "self-limited growth, off the film's composition; the precursor by itself deposits more if its residues can form Ru2P", "its last cycle's balance for each Ru atom, to two figures, without traces but with side reactions, which an endless supply of gas can make huge": "RuH2(PF3)4(g) + 1.5 SiH4(g) → 0.5 Ru2Si3(s) + 4 PF3(g) + 4 H2(g)", "route": "One closed route along that cycle's net flows, for one unit of Ru2Si3. Others run beside it, so its net reaction needn't be the balance. On balance this route takes up no H2.", "net": {"reaction": "2 RuH2(PF3)4(g) + 3 SiH4(g) → Ru2Si3(s) + 8 PF3(g) + 8 H2(g)", "electronic energy, and free energy at 200, 300 and 400 °C with each gas at 1 bar, in eV": {"rev-vdW-DF2": [0.65, -7.27, -8.76, -10.25], "r²SCAN+rVV10": [2.7, -5.23, -6.71, -8.2], "optB88-vdW": [1.09, -6.83, -8.32, -9.8], "RPBE": [0.34, -7.58, -9.07, -10.55]}, "by_other_methods": {"about": "Enthalpy at 298 K, partly from measurement. The gases and the solid's free atoms are in each method, in Gaussians, with rev-vdW-DF2's vibrations. The atoms condense by their elements' measured enthalpies of sublimation (CRC Handbook, 2000), and a compound forms from its elements in rev-vdW-DF2. It has no spin–orbit coupling, whose lowering of a heavy atom would put deposition further downhill. No rate or simulation uses it. Against the tabulated enthalpies of 12 reductions of gaseous halides and oxides by H₂, the mean absolute error was 0.46 eV (20% of the mean size) in ωB97M-V, 0.55 (23%) in ωB97M(2) and 0.35 (15%) in CCSD(T). So ωB97M-V missed our pass mark (0.5 eV and 15%). On the 26 reactions by which the slabs' methods were checked, the mean absolute error was 0.72 eV (21% of the mean size) in ωB97M-V, 0.85 (25%) in ωB97M(2) and 0.32 (9.4%) in CCSD(T). On the 3 that burn ligands, the mean absolute error was 1.68 eV (2.7% of the mean size) in ωB97M-V, 1.68 (2.7%) in ωB97M(2) and 0.32 (2.1%) in CCSD(T) (on the 1 that gave a value). No scored case had Rh or Ir.", "enthalpy_at_25_°C_eV": {"CCSD(T)": 0.73, "ωB97M-V": 0.35, "ωB97M(2)": 1.57}}}, "doses": [{"dose": "RuH2(PF3)4", "sum": "2 RuH2(PF3)4(g) + 3 Si* → Ru2Si3(s) + 8 PF3(g) + 2 H2(g)", "steps": [{"step": "RuH2(PF3)4(g) → RuH2(PF3)4*", "times": "2", "rev-vdW-DF2": [-0.84, 0.0, 3.6, 3.5, 3.5], "r²SCAN+rVV10": [-1.14, 0.0, 3.6, 3.5, 3.5], "optB88-vdW": [-0.97, 0.0, 3.6, 3.5, 3.5], "RPBE": [0.96, 0.96, -12.5, -10.6, -9.2]}, {"step": "RuH2(PF3)4* → RuH2(PF3)3* + PF3*", "times": "2", "rev-vdW-DF2": [-2.18, 0.16, 11.4, 11.7, 11.9], "r²SCAN+rVV10": [-2.22, 0.23, 10.7, 11.1, 11.4], "optB88-vdW": [-2.11, 0.16, 11.4, 11.7, 11.9], "RPBE": [-2.24, 0.25, 10.4, 10.9, 11.2], "bonds_at_the_saddle": "Ru–P 2.96 Å", "log10_prefactor": 13.1}, {"step": "RuH2(PF3)3* → RuH(PF3)3* + H*", "times": "2", "rev-vdW-DF2": [-0.28, 0.36, 9.7, 10.3, 10.8], "r²SCAN+rVV10": [-0.41, 0.3, 10.3, 10.8, 11.2], "optB88-vdW": [-0.23, 0.41, 9.1, 9.9, 10.4], "RPBE": [-0.09, 0.48, 8.3, 9.2, 9.8], "bonds_at_the_saddle": "Ru–H 2.24 Å", "log10_prefactor": 13.4}, {"step": "RuH(PF3)3* → Ru(PF3)3* + H*", "times": "2", "rev-vdW-DF2": [0.12, 3.3, 5.2, 6.5], "r²SCAN+rVV10": [0.11, 1.09, 3.0, 4.9, 6.3], "optB88-vdW": [0.12, 1.08, 3.1, 5.0, 6.4], "RPBE": [0.11, 1.0, 4.0, 5.7, 7.0], "bonds_at_the_saddle": "Ru–H 4.34 Å", "log10_prefactor": 14.5}, {"step": "Ru(PF3)3* → Ru(PF3)2* + PF3*", "times": "2", "rev-vdW-DF2": [0.07, 0.92, 2.8, 4.5, 5.7], "r²SCAN+rVV10": [0.14, 1.13, 0.6, 2.7, 4.1], "optB88-vdW": [0.09, 0.87, 3.3, 4.9, 6.1], "RPBE": [0.04, 1.04, 1.5, 3.4, 4.8], "bonds_at_the_saddle": "Ru–P 2.49 Å", "log10_prefactor": 12.6}, {"step": "Ru(PF3)2* → Ru(PF3)* + PF3*", "times": "2", "rev-vdW-DF2": [0.31, -0.7, 1.7, 3.3], "r²SCAN+rVV10": [0.34, 1.45, -2.7, 0.0, 1.9], "optB88-vdW": [0.34, 1.25, -0.4, 1.9, 3.5], "RPBE": [0.26, 1.26, -0.6, 1.8, 3.4], "bonds_at_the_saddle": "Ru–F 3.44 Å", "log10_prefactor": 12.8}, {"step": "Ru(PF3)* → Ru* + PF3*", "times": "2", "rev-vdW-DF2": [0.12, 1.0, 1.3, 3.2, 4.5], "r²SCAN+rVV10": [-0.06, 0.88, 2.6, 4.2, 5.4], "optB88-vdW": [0.14, 0.91, 2.2, 3.9, 5.1], "RPBE": [0.18, 1.32, -2.2, 0.3, 2.0], "bonds_at_the_saddle": "Ru–P 3.15 Å", "log10_prefactor": 11.9}, {"step": "PF3* → PF3(g)", "times": "8", "rev-vdW-DF2": [1.55, 1.55, 1.0, 3.7, 5.5], "r²SCAN+rVV10": [1.89, 1.89, -2.5, 0.8, 3.1], "optB88-vdW": [1.53, 1.53, 1.3, 3.9, 5.7], "RPBE": [0.98, 0.98, 7.2, 8.8, 9.9], "log10_prefactor": 17.4}, {"step": "2 H* → H2*", "times": "2", "rev-vdW-DF2": [0.1, 0.2, 10.9, 11.2, 11.5], "r²SCAN+rVV10": [0.07, 0.17, 11.2, 11.5, 11.7], "optB88-vdW": [0.12, 0.24, 10.4, 10.8, 11.2], "RPBE": [0.05, 0.16, 11.3, 11.6, 11.8], "bonds_at_the_saddle": "H–H 1.32 Å", "log10_prefactor": 12.9}, {"step": "H2* → H2(g)", "times": "2", "rev-vdW-DF2": [0.35, 0.35, 11.5, 12.1, 12.4], "r²SCAN+rVV10": [0.48, 0.48, 10.1, 10.9, 11.4], "optB88-vdW": [0.26, 0.26, 12.5, 12.8, 13.1], "RPBE": [0.13, 0.13, 13.0, 13.1, 13.1], "log10_prefactor": 15.1}, {"step": "Ru* → Ru(s)", "times": "2", "reaction_energy_eV": {"rev-vdW-DF2": -1.86, "r²SCAN+rVV10": -1.65, "optB88-vdW": -1.77, "RPBE": -1.63}}, {"step": "2/3 Ru(s) + Si* → 1/3 Ru2Si3(s)", "times": "3", "reaction_energy_eV": {"rev-vdW-DF2": -1.12, "r²SCAN+rVV10": -1.31, "optB88-vdW": -1.09, "RPBE": -1.26}}]}, {"dose": "SiH4", "sum": "3 SiH4(g) → 6 H2(g) + 3 Si*", "steps": [{"step": "SiH4(g) → SiH4*", "times": "3", "rev-vdW-DF2": [-1.57, 0.0, 5.2, 5.1, 5.1], "r²SCAN+rVV10": [-1.78, 0.0, 5.2, 5.1, 5.1], "optB88-vdW": [-1.37, 0.0, 5.2, 5.1, 5.1], "RPBE": [-0.94, 0.0, 5.2, 5.1, 5.1]}, {"step": "SiH4* → SiH3* + H*, with no saddle by assumption", "times": "3", "note": "Many starts of SiH4* fell apart as they relaxed on the learned potential PET-MAD, so the simulation lets it split and rejoin with no saddle, beside any path that has one. DFT didn't test that.", "reaction_energy_eV": {"rev-vdW-DF2": 0.0, "r²SCAN+rVV10": 0.05, "optB88-vdW": -0.03, "RPBE": 0.03}}, {"step": "SiH3* → SiH2* + H*", "times": "3", "rev-vdW-DF2": [0.3, 0.61, 7.8, 8.9, 9.6], "r²SCAN+rVV10": [0.36, 0.72, 6.7, 7.9, 8.8], "optB88-vdW": [0.3, 0.64, 7.5, 8.6, 9.4], "RPBE": [0.33, 0.67, 7.2, 8.4, 9.2], "bonds_at_the_saddle": "Si–H 3.53 Å", "log10_prefactor": 14.2}, {"step": "SiH2* → SiH* + H*", "times": "3", "rev-vdW-DF2": [0.11, 0.44, 9.3, 10.0, 10.5], "r²SCAN+rVV10": [0.06, 0.43, 9.4, 10.1, 10.6], "optB88-vdW": [0.2, 0.55, 8.2, 9.1, 9.7], "RPBE": [0.21, 0.57, 8.0, 9.0, 9.6], "bonds_at_the_saddle": "Si–H 3.46 Å", "log10_prefactor": 13.9}, {"step": "SiH* → Si* + H*", "times": "3", "rev-vdW-DF2": [0.17, 0.42, 9.6, 10.3, 10.8], "r²SCAN+rVV10": [0.28, 0.58, 8.0, 9.0, 9.7], "optB88-vdW": [0.19, 0.46, 9.2, 9.9, 10.5], "RPBE": [0.26, 0.51, 8.6, 9.5, 10.1], "bonds_at_the_saddle": "Si–H 2.82 Å", "log10_prefactor": 14.0}, {"step": "2 H* → H2*", "times": "6", "values": "as above"}, {"step": "H2* → H2(g)", "times": "6", "values": "as above"}]}]}, "competing_reactions": {"fastest_steps_of_each_reactant_and_ligand": {"RuH2(PF3)4*": [{"step": "RuH2(PF3)4* → RuH2(PF3)3* + PF3*", "values": "as above"}, {"step": "RuH2(PF3)4* → RuH2(PF3)4(g)", "rev-vdW-DF2": [0.84, 0.84, 10.0, 11.5, 12.5], "r²SCAN+rVV10": [1.14, 1.14, 6.7, 8.8, 10.2], "optB88-vdW": [0.97, 0.97, 8.6, 10.3, 11.5], "RPBE": [-0.96, 0.0, 13.0, 13.1, 13.1], "log10_prefactor": 18.8}, {"step": "RuH2(PF3)4* → RuH(PF3)4* + H*", "rev-vdW-DF2": [-0.16, 0.25, 10.2, 10.6, 11.0], "r²SCAN+rVV10": [-0.18, 0.26, 10.0, 10.5, 10.9], "optB88-vdW": [-0.15, 0.28, 9.8, 10.4, 10.7], "RPBE": [-0.06, 0.34, 9.1, 9.8, 10.2], "bonds_at_the_saddle": "Ru–H 2.68 Å", "log10_prefactor": 12.8}], "SiH4*": [{"step": "SiH4* → SiH3* + H*, with no saddle by assumption", "values": "as above"}, {"step": "SiH4* → SiH3* + H*", "rev-vdW-DF2": [0.0, 0.35, 10.1, 10.7, 11.2], "r²SCAN+rVV10": [0.05, 0.44, 9.2, 9.9, 10.5], "optB88-vdW": [-0.03, 0.36, 10.1, 10.7, 11.2], "RPBE": [0.03, 0.41, 9.6, 10.3, 10.8], "bonds_at_the_saddle": "Si–H 3.26 Å", "log10_prefactor": 13.9}, {"step": "SiH4* → SiH4(g)", "rev-vdW-DF2": [1.57, 1.57, -0.4, 2.4, 4.4], "r²SCAN+rVV10": [1.78, 1.78, -2.7, 0.5, 2.8], "optB88-vdW": [1.37, 1.37, 1.7, 4.2, 5.9], "RPBE": [0.94, 0.94, 6.3, 7.9, 9.1], "log10_prefactor": 16.2}], "H2*": [{"step": "H2* → 2 H*", "rev-vdW-DF2": [-0.1, 0.09, 12.7, 12.8, 12.8], "r²SCAN+rVV10": [-0.07, 0.09, 12.7, 12.8, 12.8], "optB88-vdW": [-0.12, 0.12, 12.4, 12.5, 12.6], "RPBE": [-0.05, 0.1, 12.6, 12.7, 12.8], "bonds_at_the_saddle": "H–H 1.32 Å", "log10_prefactor": 13.6}, {"step": "H2* → H2(g)", "values": "as above"}], "PF3*": [{"step": "PF3* → PF3(g)", "values": "as above"}, {"step": "PF3* → PF2* + F*", "rev-vdW-DF2": [0.01, 1.15, 0.7, 2.8, 4.3], "r²SCAN+rVV10": [0.16, 1.37, -1.5, 1.0, 2.7], "optB88-vdW": [-0.08, 1.08, 1.5, 3.5, 4.9], "RPBE": [0.04, 1.24, -0.2, 2.1, 3.7], "log10_prefactor": 13.0}]}, "the_precursor_alone": {"about": "One dose and purge of the precursor on the clean face at 400 °C, in rev-vdW-DF2's simulation.", "gases_given_off_less_taken_up_per_nm2": {"PF3(g)": 390, "RuH2(PF3)4(g)": -99, "H2(g)": 98, "SiHF3(g)": 2.1, "SiF4(g)": 2.1, "SiF2(g)": 0.015}, "left_on_each_nm2": {"P*": 4.8}, "one_of_its_routes": "RuH2(PF3)4(g) → Ru(s) + 4 PF3(g) + H2(g)", "steps": [{"step": "RuH2(PF3)4(g) → RuH2(PF3)4*", "values": "as above"}, {"step": "RuH2(PF3)4* → RuH2(PF3)3* + PF3*", "values": "as above"}, {"step": "RuH2(PF3)3* → RuH(PF3)3* + H*", "values": "as above"}, {"step": "RuH(PF3)3* → Ru(PF3)3* + H*", "values": "as above"}, {"step": "Ru(PF3)3* → Ru(PF3)2* + PF3*", "values": "as above"}, {"step": "Ru(PF3)2* → Ru(PF3)* + PF3*", "values": "as above"}, {"step": "Ru(PF3)* → Ru* + PF3*", "values": "as above"}, {"step": "PF3* → PF3(g)", "times": "4", "values": "as above"}, {"step": "2 H* → H2*", "values": "as above"}, {"step": "H2* → H2(g)", "values": "as above"}, {"step": "Ru* → Ru(s)", "values": "as above"}]}, "by_thermodynamics": {"RuH2(PF3)4": {"reaction": "3 RuSi(s) + RuH2(PF3)4(g) → 4 RuP(s) + 3 SiF4(g) + H2(g)", "electronic energy, and free energy at 200, 300 and 400 °C with each gas at 1 bar, in eV": {"rev-vdW-DF2": [-8.79, -10.88, -11.28, -11.67], "r²SCAN+rVV10": [-8.93, -11.02, -11.42, -11.82], "optB88-vdW": [-9.21, -11.3, -11.7, -12.09], "RPBE": [-8.19, -10.28, -10.68, -11.07]}}, "SiH4": {"reaction": "2 RuSi(s) + SiH4(g) → Ru2Si3(s) + 2 H2(g)", "electronic energy, and free energy at 200, 300 and 400 °C with each gas at 1 bar, in eV": {"rev-vdW-DF2": [-0.82, -1.31, -1.4, -1.49], "r²SCAN+rVV10": [-0.67, -1.16, -1.25, -1.34], "optB88-vdW": [-0.82, -1.3, -1.39, -1.49], "RPBE": [-0.56, -1.05, -1.14, -1.23]}}, "H2": "none"}, "decomposition_in_the_gas": {"method": "Single points in Gaussian bases in our DFT code, on PBE0-D3(BJ) structures, for the single steps that a search with the learned potential OrbMol-v2 found likeliest. Saddles have transition-state theory's rates, and bonds that break without one a ceiling, from rejoining at every collision. The rates are for 10 Pa of the vapour in 100 Pa of N2, and are forward ones alone, so less is lost where the products rejoin. Surfaces, chains and routes of several steps aren't counted, and can be far faster. Against 5 measured rates of silanes' and aluminium alkyls' eliminations at high pressure, the rates were off by a mean factor of 18.1 in ωB97M-V, 19.8 in PBE0-D3(BJ) and 86.0 in r²SCAN-D4. As free-energy barriers, in ωB97M-V, 8 differences between them of over 0.2 eV (0.68 on average) were 29% off, and 100% had the right sign. So ωB97M-V missed our pass mark (tenfold, with differences under 50% off and 85% right in sign). No transition metal's rate was checked, nor the slowing at low pressure. These rates aren't in the simulation.", "RuH2(PF3)4": {"fastest_at_400_°C": "RuH2(PF3)4 → RuH2(PF3)3 + PF3", "log10 of a ceiling on the calculated channels' forward rate per second at 200, 300 and 400 °C": {"ωB97M-V": [-0.7, 2.8, 5.2], "PBE0-D3(BJ)": [-0.5, 2.6, 4.9], "r²SCAN-D4": [-0.1, 2.9, 5.0], "ωB97M(2)": [-1.4, 1.9, 4.3], "CCSD(T)": [-1.1, 2.2, 4.7]}}, "SiH4": {"fastest_at_400_°C": "SiH4 → SiH2 + H2", "doubts": ["This molecule is one of the check's. At 837 °C and high pressure, ωB97M-V's rate for single molecules is 7.4 times too slow."], "log10 of the calculated channels' forward rate per second at 200, 300 and 400 °C": {"ωB97M-V": [-13.9, -9.4, -6.3], "PBE0-D3(BJ)": [-14.8, -10.2, -6.9], "r²SCAN-D4": [-15.2, -10.5, -7.2], "ωB97M(2)": [-14.9, -10.2, -7.0], "CCSD(T)": [-14.4, -9.8, -6.7]}}, "H2": {"fastest_at_400_°C": "H2 → 2 H", "log10 of a ceiling on the calculated channels' forward rate per second at 200, 300 and 400 °C": {"ωB97M-V": [-39.8, -31.6, -25.8], "PBE0-D3(BJ)": [-38.0, -30.1, -24.5], "r²SCAN-D4": [-39.4, -31.3, -25.6], "ωB97M(2)": [-39.8, -31.6, -25.8], "CCSD(T)": [-40.2, -31.9, -26.1]}}}}, "simulated_growth": {"about": "Simulated every 25 °C. Growth is the metal's atoms a nm² in the last cycle, and counts from 0.15. It's unlimited, as in chemical vapour deposition, if it's over 30 or if a dose of the precursor by itself still deposits over a quarter as much after 200 to 1,900 s of it, on the shared steps, which lack any traps or routes that this cycle's add. That deposit may then still be changing, by tenfold or more. What one reactant deposits otherwise is named at about that share, and etching is a net loss of the metal. Such rates assume an endless supply of gas. Self-limited growth needn't be saturated, since the cycle may clear the residues that stop a reactant by itself. A window is where growth is self-limited, the metal's share of the deposit is within 9 at.% of the film's, the precursor doesn't go on depositing with its residues, and no foreign solid is named. One is named only if it's favoured at the end of every dose (in unlimited growth, of the precursor's), among the elements and the incomplete set of compounds, nearly all binary, that were calculated. The face also has to hold over one atom a nm² of each of its foreign elements, even if only in whole ligands, so a solid may be favoured within a window too. Of several, the one that gains most for each of its atoms is named, though another may be more stable. Wherever growth passed those tests as self-limited, up to five cycles were also run with the precursor's dose 100 times as long, and likewise with that of any co-reactant with Al or Zn. The precursor's part of a deposit is its metal, and that co-reactant's is all the rest. Unless that part was then under 4.5 atoms a nm², or under 7.5 times the usual growth, whole runs followed with the dose 10 and 100 times as long, and one that swings gives its mean. A rise from one length to the next is steep if each usual dose's length adds over 0.15 atoms a nm², and over a quarter of the usual growth. Growth doesn't count as self-limited where that part passes 45 atoms a nm² (80 for the precursor on a metal, with a co-reactant of Si or B, or with one of Al or Zn where the precursor alone deposits under 0.15) with or after a steep rise, even if it then levels off. Where the hundredfold dose gave under 45, but over 13.5 and over 22.5 times the usual growth, a dose 1,000 times as long was run too, which counts only if its own rise is steep. All those runs start from the clean face, which a longer dose can poison sooner, so a rise can be missed. The amounts are given up to 400 °C, and not for the further runs. All four functionals put every checked deposition from a halide, a carbonyl or RuO4 too far uphill, by about half of its enthalpy's mean size, so a lack of growth, or etching, may be false even where they agree.", "doubt": "Any metal from the precursor by itself grows at this compound face's rates, though it would soon cover the face, so such growth may be false. Only thresholds tell the two apart, so it may still rise in step with the dose.", "rev-vdW-DF2": {"outcomes": {"50 °C": "no growth of RuSi, with solid SiP favoured", "75 to 150 °C": "self-limited growth, off the film's composition", "225 to 250 °C": "unlimited growth, off the film's composition", "300 to 625 °C": "self-limited growth, off the film's composition; the precursor by itself deposits more if its residues can form Ru2P", "650 °C": "growth, off the film's composition; the deposit rises steeply with a longer dose of RuH2(PF3)4, to several layers; the precursor by itself deposits more if its residues can form Ru2P"}, "°C": [100, 150, 200, 250, 350, 400], "Ru in a cycle": [1.2, 3.0, 4.7], "Si in a cycle": [1.7, 4.4, 7.0], "Ru from the precursor alone": [0, 0.11, 0.11], "the same if its residues can form solids": [0, 1.2, 4.0, 20], "atoms a nm² in a cycle with longer doses of RuH2(PF3)4": {"300 °C": {"times as long": [10, 100], "Ru": [5.8, 23], "Si": [8.8, 34]}, "325 °C": {"times as long": [10, 100], "Ru": [28], "Si": [12, 42]}, "350 °C": {"times as long": [10, 100], "Ru": [3.0, 9.8, 34], "Si": [4.4, 50]}, "375 °C": {"times as long": [10, 100], "Ru": [3.8, 12, 38], "Si": [5.6, 18, 57]}, "400 °C": {"times as long": [10, 100], "Ru": [4.7, 13, 42], "Si": [7.0, 20, 62]}}, "still_changing_in_the_last_cycle": "100 to 275 °C", "at_50_°C_where_the_cycles_give_no_growth": {"left_on_each_nm2": {"Ru(PF3)3*": 0.31}}}, "r²SCAN+rVV10": {"outcomes": {"50 °C": "no growth of RuSi, with solid SiP favoured", "75 to 100 °C": "no growth of RuSi", "125 to 200 °C": "self-limited growth, off the film's composition", "275 to 325 °C": "unlimited growth, off the film's composition", "375 to 475 °C": "growth, off the film's composition; the deposit rises steeply with a longer dose of RuH2(PF3)4, to several layers; the precursor by itself deposits more if its residues can form Ru2P", "500 to 525 °C": "self-limited growth, off the film's composition; the precursor by itself deposits more if its residues can form Ru2P", "550 to 600 °C": "self-limited growth, off the film's composition; a dose converts or removes nearly all of the main solid within reach, so the amounts may depend on that assumed depth; the precursor by itself deposits more if its residues can form Ru2P", "625 to 650 °C": "unlimited growth, off the film's composition, with solid RuP favoured; a dose converts or removes nearly all of the main solid within reach, so the amounts may depend on that assumed depth; the precursor by itself deposits more if its residues can form Ru2P"}, "°C": [100, 150, 200, 250, 350, 400], "Ru in a cycle": [0.043, 0.92], "Si in a cycle": [0.064], "Ru from the precursor alone": [0, 0, 0.91], "the same if its residues can form solids": [0, 0], "atoms a nm² in a cycle with longer doses of RuH2(PF3)4": {"375 °C": {"times as long": [10, 100], "Ru": [27, 85], "Si": [40, 130]}, "400 °C": {"times as long": [10, 100], "Ru": [33, 100], "Si": [49, 150]}}, "still_changing_in_the_last_cycle": "175 to 325 °C", "at_100_°C_where_the_cycles_give_no_growth": {"left_on_each_nm2": {"Ru(PF3)2*": 1.2, "Ru(PF3)3*": 0.98, "PF3*": 0.072}}}, "optB88-vdW": {"°C": [100, 150, 200, 250, 350, 400], "Ru in a cycle": [0.68, 8.2, 13, 16], "Si in a cycle": [12, 19, 24], "Ru from the precursor alone": [0], "the same if its residues can form solids": [0, 0.44, 13], "atoms a nm² in a cycle with longer doses of RuH2(PF3)4": {"275 °C": {"times as long": [10, 100], "Ru": [58], "Si": [23, 87]}, "300 °C": {"times as long": [10, 100], "Ru": [8.2, 22, 76], "Si": [12, 32, 110]}}, "still_changing_in_the_last_cycle": "100 to 250 °C", "at_50_°C_where_the_cycles_give_no_growth": {"most_limiting_step": "The face is still slowly filling with F and P, of which the doses remove less than they bring."}}, "RPBE": {"outcomes": {"50 to 650 °C": "no growth of RuSi"}, "°C": [100, 150, 200, 250, 350, 400], "Ru in a cycle": [0, 0, 0, 0, 0, 0, 0], "Si in a cycle": [0, 0, 0, 0, 0, 0, 0], "Ru from the precursor alone": [0, 0, 0, 0, 0, 0, 0]}}, "one_simulated_cycle": {"about": "Only the largest amounts are given.", "doses": [{"dose": "RuH2(PF3)4", "gases_given_off_less_taken_up": {"PF3(g)": 6.0}, "left_after_its_purge": {"Si*": 12, "P*": 6.2}, "change_in_solids": {"Ru2Si3(s)": 0.74}}, {"dose": "SiH4", "left_after_its_purge": {"P*": 6.2}, "change_in_solids": {}}, {"dose": "H2", "gases_given_off_less_taken_up": {}, "left_after_its_purge": {"P*": 6.2}, "change_in_solids": {}}]}, "simulated_window_up_to_400_°C": {"rev-vdW-DF2": "none", "r²SCAN+rVV10": "none", "optB88-vdW": "none", "RPBE": "none", "agreement": "No functional has one.", "rev-vdW-DF2, if every adsorbate crowds every other": "none", "self-limited growth, without the window's other conditions": {"r²SCAN+rVV10": "125 to 200 °C", "optB88-vdW": "75 to 125 and 275 to 400 °C", "RPBE": "none"}}}